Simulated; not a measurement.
{"step": "AlH(CH2CHCH2)* → Al(CH2CHCH2)* + H*", "face": "Ni₂Al₃(10-11)", "about": "Part of a network of reactions for the thermal atomic layer deposition of Ni2Al3 on itself. The slab was cut from the crystal at rev-vdW-DF2's lattice (a = 4.023, c = 4.895 Å), and is 8.5 Å thick, with its lowest 56% of atoms held and Al outermost. In rev-vdW-DF2 it had the lowest surface energy of 27 endings of 9 low-index faces that aren't polar, each in its smallest cell, at chemical potentials midway between those of the film's equilibria with its two neighbouring solids. In rev-vdW-DF2's tests of this slab with Cl, CO and an adatom, a finer k-mesh than the energies' moved an energy of adsorption by up to 0.01 eV (0.9%), a wider cell (where the site was the same) by 0.01 eV (0.9%), and more held layers by 0.04 eV (2.9%), where the percentages are of those energies' mean size.", "method": "Plane-wave PAW DFT in our DFT code. rev-vdW-DF2 made the structures and vibrations, from starts that learned potentials proposed, and r²SCAN+rVV10, optB88-vdW and RPBE are single points on those structures. optB88-vdW is close kin to rev-vdW-DF2, so their agreement shows little, and RPBE has no dispersion, so it binds large fragments too weakly. A star marks what is adsorbed. Each fragment is alone in its cell on a clean face, where a film that grows is crowded and rough. Energies are electronic, with no zero-point energy unless they say so. The slab is Al60Ni30, with its lowest 50 atoms held, in a cell of 1.21 nm² by 25 Å, with a dipole correction. Its k-mesh is 2×2 shifted for structures and 3×3 for energies, which are extrapolated from a Gaussian smearing of 0.2 eV. Each energy had a search for lower electronic states. rev-vdW-DF2's also tested for a magnet, and the other methods have spin only where it found one. Wavenumbers are with the slab held still, so by the reduced mass the stretch of a bond to one of its atoms is too low, by up to about half where that atom is much the lighter. Reactants and products are each at their lowest found, and apart, from runs that aren't among those timed here. Atoms count as bonded within 1.22 times the sum of their covalent radii plus 0.1 Å, and hollows of different stacking aren't told apart.", "search": "The learned potential PET-MAD began 18 scans and 40 guesses with the bonds half made, and refined the lowest, which it also tried at 24 other places. Another learned potential climbed from 32 copies of the lowest tops. A second search began from a low pose of AlH(CH2CHCH2)* that DFT had relaxed. DFT tried 4 of the lowest paths, and a lower one may exist. Moves between sites and conformers are taken to be faster than the step. One calculator jumped between all these structures, which is the likely cause of any warning on its trajectory's energy.", "known_errors": ["Against 15 barriers of small molecules on Ru, Rh, Ir and NiAl, derived from measurements (three are those of functionals that match molecular beams, one of them RPBE), the mean absolute error was 0.41 eV (46% of the mean size) in rev-vdW-DF2, 0.50 (55%) in r²SCAN+rVV10, 0.35 (39%) in optB88-vdW and 0.16 (18%) in RPBE. On average rev-vdW-DF2 put the 7 from the gas 0.56 eV (77%) too low, the 5 splittings on the surface 0.29 eV (31%) too low and the 3 recombinations 0.28 eV (22%) too high. In rev-vdW-DF2, 29 differences between them of over 0.2 eV (0.87 on average) were 58% off, and 86% had the right sign. So rev-vdW-DF2 missed our pass mark (0.2 eV and 25%, with differences under 50% off and 85% right in sign). RPBE met it. Trends between faces are barely tested. No measured case had a halogen, a precursor or a large ligand, or was on Mo or a silicide.", "In all 26 whole reactions that were checked against tabulated enthalpies (of metal halides, carbonyls and RuO₄), all four methods put the way from the gaseous precursor to the film too far uphill, by a mean 1.6 to 1.9 eV a molecule (47% to 57% of the mean size). Their spread doesn't show this error, and how it's shared among the steps is unknown.", "A random 162 steps were searched again on PET-MAD alone, about three times as hard and from another seed. In rev-vdW-DF2 its top was over 0.1 eV lower (about 14% of a typical barrier) in 24, and that much higher in 11. Only 10 of the lower ones were converged saddles that lead to the products, and those were at most 0.5 eV lower.", "As a test of the program alone, VASP made r²SCAN+rVV10 single points on the same structures for 1099 steps of smaller fragments without spin. Its barriers differed from our DFT code's by a mean 0.004 eV (0.6% of their mean size), and by at most 0.03."], "outcome": "The top is a saddle that was converged on DFT's forces, with a negative curvature along its mode. DFT relaxations from its two sides gave the structures before and after it. Those could stop at 0.05 eV/Å, so either may be a shelf and no true minimum.", "top_above_the_reactants_eV": {"rev-vdW-DF2": 0.36, "r²SCAN+rVV10": 0.4, "optB88-vdW": 0.38, "RPBE": 0.33, "range": "0.07 eV, 19% of their mean size (0.04 eV without RPBE)"}, "reaction_energy_eV": {"rev-vdW-DF2": 0.13, "r²SCAN+rVV10": 0.22, "optB88-vdW": 0.11, "RPBE": 0.09, "range": "0.13 eV, 95% of their mean size (0.11 eV without RPBE)", "signs": "agree"}, "rates": {"about": "By transition-state theory, at kT/h over the highest in free energy of the top and the two sides, with no tunnelling, diffusion or count of equivalent paths. Where two fragments meet, a constant is per site, and is to be multiplied by both coverages. The adsorbate's atoms vibrate harmonically on a rigid slab, with imaginary modes and those under 50 cm⁻¹ raised to that, which understates the entropy of what is loosely bound.", "°C": [200, 300, 400], "forward": {"rev-vdW-DF2_zero_point_change_to_the_top_eV": -0.05, "rev-vdW-DF2_prefactor_over_the_top_at_300_°C_per_s": "1.1e+13", "log10_rate_constant_per_s": {"rev-vdW-DF2": [9.7, 10.3, 10.8], "r²SCAN+rVV10": [9.3, 10.0, 10.5], "optB88-vdW": [9.5, 10.2, 10.7], "RPBE": [10.1, 10.6, 11.1], "range": [0.8, 0.6, 0.6], "range_without_RPBE": [0.4, 0.3, 0.3]}}, "backward": {"rev-vdW-DF2_zero_point_change_to_the_top_eV": -0.02, "rev-vdW-DF2_prefactor_over_the_top_at_300_°C_per_s": "4.7e+12", "log10_rate_constant_per_s": {"rev-vdW-DF2": [10.4, 10.9, 11.1], "r²SCAN+rVV10": [11.0, 11.3, 11.5], "optB88-vdW": [10.0, 10.5, 10.8], "RPBE": [10.4, 10.8, 11.1], "range": [1.0, 0.8, 0.7], "range_without_RPBE": [1.0, 0.8, 0.7]}}}, "in_rev-vdW-DF2": {"apart": {"AlH(CH2CHCH2)*": "Al to 4 Al; C to 1 Al (×2); H to 1 Al", "Al(CH2CHCH2)*": "Al to 4 Al; C to 1 Al (×2)", "H*": "H to 1 Al"}, "along_the_path": {"before": {"eV_against_the_top_on_the_structures_mesh": -0.36, "parting_Al1–H10_Å": 1.85, "bonded": "Al to 4 Al; C to 1 Al (×2); H to 1 Al"}, "top": {"eV_against_the_top_on_the_structures_mesh": 0.0, "parting_Al1–H10_Å": 3.01, "bonded": "Al to 4 Al; C to 1 Al (×2); H to 1 Al"}, "after": {"eV_against_the_top_on_the_structures_mesh": -0.07, "parting_Al1–H10_Å": 3.4, "bonded": "Al to 4 Al; C to 1 Al (×2); H to 2 Al"}}, "at_the_top": {"bonds_to_the_slab_Å": {"Al1–Al(s)": [2.6, 2.67, 2.67, 2.77], "C5–Al(s)": [2.19], "C7–Al(s)": [2.04], "H10–Al(s)": [1.69]}, "own_bonds_Å": {"Al1–C2": 1.97, "Al1–C5": 2.37, "C2–C5": 1.53, "C5–C7": 1.53}, "bader_charge_e": -1.9, "bader_charges_e": {"Al1": 0.72, "C2": -0.62, "C5": -0.63, "C7": -0.62}, "work_function_eV": {"clean": 3.87, "with_it": 4.01}, "largest_move_of_a_slab_atom_Å": 0.48, "wavenumbers_cm-1": "392i 105 145 152 160 230 248 306 367 524 570 586 603 617 808 890 938 985 1019 1049 1152 1236 1356 1382 1430 2869 2879 2924 2987 3052", "structure_Å": "Al1 0.00 0.00 1.90; C2 -0.79 -1.03 3.38; H3 -0.06 -1.58 3.99; H4 -1.51 -0.51 4.01; C5 -1.42 -1.86 2.26; H6 -1.03 -2.89 2.28; C7 -2.95 -1.84 2.17; H8 -3.38 -2.51 2.94; H9 -3.31 -0.82 2.41; H10 0.98 2.82 1.60; Al(s) -1.55 1.06 0.00; Al(s) 1.76 -0.92 0.12; Al(s) 1.14 1.88 0.20; Al(s) -0.91 -1.68 0.13; Al(s) -3.65 -2.27 0.30"}}, "run_times": ["a search for a fragment's poses with the learned potential PET-MAD (100 atoms): 1,589 s on 16 vCPUs (Intel Xeon).", "a search for a step's saddles with the learned potential PET-MAD, 2 runs (100 atoms): 1,397 to 2,667 s each on 16 vCPUs (Intel Xeon).", "rev-vdW-DF2 search for a saddle and its ends in our DFT code, with the learned potential PET-MAD choosing the steps, 3 runs (100 atoms): 373 to 1,113 s each on 16 vCPUs (Intel Xeon).", "rev-vdW-DF2 relaxation of a slab in our DFT code (90 atoms): 31 s on 16 vCPUs (AMD EPYC).", "rev-vdW-DF2 single point on a slab in our DFT code, with a search for lower electronic states, 3 runs (90 to 100 atoms): 43 to 650 s each on 16 vCPUs (Intel Xeon).", "r²SCAN+rVV10 single point on a slab in our DFT code, with a search for lower electronic states, 2 runs (90 to 100 atoms): 130 to 135 s each on 16 vCPUs (AMD EPYC).", "optB88-vdW single point on a slab in our DFT code, with a search for lower electronic states, 2 runs (90 to 100 atoms): 32 to 43 s each on 16 vCPUs (AMD EPYC).", "RPBE single point on a slab in our DFT code, with a search for lower electronic states, 2 runs (90 to 100 atoms): 42 to 64 s each on 16 vCPUs (AMD EPYC, Intel Xeon).", "searches for saddles and their ends with a learned potential, and not DFT (100 atoms): 31 s on one shared H100.", "rev-vdW-DF2 force constants of an adsorbate by finite differences in our DFT code, 2 runs (100 atoms): 425 to 553 s each on 16 vCPUs (AMD EPYC, Intel Xeon)."]}